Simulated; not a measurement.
{"material": "amorphous SiO₂/largely crystalline HfO₂ with an oxide layer of 75% Ce and 25% Ta", "family": "dipole layers between amorphous silica and largely crystalline hafnia", "design": {"dopant": "Ce", "codopant": "Ta", "share": 25}, "added_cations_1e14_per_cm2": {"Ce": 5.44, "Ta": 1.81}, "method": "Learned potentials made this structure. NEP89 quenched the two films, and PET-MAD relaxed them, and then, with every mass set to 25 u, melted the middle of the stack at 5000 K, held it at 3200 K for 4.5 ps, cooled it to 1400 K in 9 ps and then to 100 K, and relaxed it. r²SCAN at 500 eV (PAW, Γ point, dipole correction) then relaxed it for up to 12 steps, towards 0.12 eV/Å. Atoms tagged 0 stayed where the potentials put them, and those tagged 2 moved as one body. The undoped stacks' and crystalline oxides' values were calculated beforehand in the DFT code, with the same PAW files. A threshold shift is the vacuum step of a blank, which is the same stack with a layer of HfO₂, less this stack's.", "check_against_measurements": "This method missed its check: for six elements, differences between mean shifts were 0.32 V off, where 0.25 was allowed and predicting no change gives 0.44. That supports a large change's direction, and not its size. The other quantities are unchecked. No measured shift was compared for Ce.", "limits": "There is no silicon channel, gate metal or fixed charge, and the layer was put at the interface by hand. The potentials have no explicit long-range electrostatics. PET-MAD's energies favour large dipoles more than r²SCAN's do, so it probably exaggerates differences between layers. The slab's free faces can set its gap. The melt's height is fixed by an assumed volume for each oxide, which the added thickness mostly repeats.", "note": "This is one small glass. Its step scatters from glass to glass by 0.6 to 1.2 V, depending on the layer, so only the mean of many is a prediction. A state's shares are as the DFT code divides it among the atoms, and another division would give other shares.", "zero_of_the_shifts": "The blank only adds HfO₂ to HfO₂, which should shift nothing, yet its vacuum step lies 0.26 ± 0.05 V from that of the stack with no layer, for an unknown cause. So the zero of these shifts is unsure by about that much, and those from the blank were mostly more negative than the measured ones.", "threshold_shift_of_all_cells_V": {"mean": -0.373, "standard_error": 0.055, "cells": 120, "mean_from_the_stack_with_no_layer": -0.098}, "r2SCAN": {"vacuum_step_hafnia_less_silica_eV": -1.918, "slab_gap_eV": 1.67, "highest_filled_state_shares": {"O": 0.88, "Si": 0.01, "Hf": 0.01, "Ce": 0.1, "Ta": 0.0}, "lowest_empty_state_shares": {"O": 0.03, "Si": 0.0, "Hf": 0.0, "Ce": 0.97, "Ta": 0.0}, "threshold_shift_V": 0.53, "largest_force_left_eV_per_angstrom": 0.698, "dopants": {"Ce": {"effective_coordination_number": 5.45, "oxygen_bond_angstrom": 2.249, "share_of_its_oxygens_on_Si": 0.33, "share_of_its_oxygens_on_Hf": 0.59}, "Ta": {"effective_coordination_number": 4.67, "oxygen_bond_angstrom": 1.937, "share_of_its_oxygens_on_Si": 0.18, "share_of_its_oxygens_on_Hf": 0.64}}, "Si_O_Si_bridges": 42, "oxygens_on_one_Si": 12, "O_O_bonds": 0}, "structure_from_the_learned_potentials": {"cell_angstrom": [10.5, 10.5, 29.0], "elements": "O O O Si O O Si Si O O O O O O Si O O Si Si O O O Si O O Si Si Si Si O O O Si Si O O O O O O O O O Si O Si O O O O O O Si Si Si O Si O Si O Si O O Si O Si Si O O O O O O O Hf O O O Hf O O O Hf O O O O Hf Hf Hf O Hf Hf Hf O Hf Hf O Hf O Hf Hf O O O Hf Hf O O O O O Hf O O O Hf O O O Hf Hf O Hf O Hf Hf O O O O O O O O O Hf O O O O O O O O O O Ce Ta O O O O Ce O O Ce Ce O Ce O O Ta O O O O O Ce", "tags": "0010101110110011100001100000111101010111100011001100110001111111000011002121222112111212221121211121112122122111121222122221211111122211222212121111111111111111111111111", "positions_angstrom": [[1.993, 1.491, 8.61], [4.124, 2.274, 7.213], [4.412, 10.347, 12.752], [9.264, 4.665, 5.688], [10.174, 9.504, 11.836], [5.684, 2.677, 5.181], [4.898, 10.238, 9.263], [3.925, 4.782, 11.95], [8.026, 0.88, 9.861], [8.797, 4.752, 7.243], [8.681, 8.846, 9.666], [0.788, 5.818, 9.572], [2.145, 7.383, 7.673], [10.11, 0.345, 8.365], [6.383, 5.579, 10.218], [0.714, 7.017, 11.946], [3.412, 3.343, 9.578], [0.971, 0.713, 7.602], [4.201, 2.12, 5.607], [4.209, 0.537, 5.245], [8.827, 8.846, 5.698], [4.03, 5.324, 13.454], [8.706, 10.278, 8.919], [0.707, 1.694, 6.32], [6.186, 9.282, 5.678], [2.077, 8.446, 6.44], [9.853, 7.606, 6.008], [4.667, 9.713, 6.066], [3.896, 2.227, 10.665], [6.679, 7.024, 9.559], [10.225, 4.65, 11.892], [6.615, 4.558, 8.953], [0.854, 7.152, 8.638], [8.55, 2.202, 10.597], [7.365, 2.613, 7.312], [4.886, 5.504, 10.846], [4.688, 10.034, 7.654], [3.687, 9.595, 10.122], [0.319, 0.806, 13.637], [0.926, 8.382, 9.739], [2.779, 1.233, 11.289], [10.065, 7.369, 7.634], [2.804, 2.816, 5.034], [7.881, 3.848, 8.23], [4.96, 1.3, 9.825], [9.785, 0.478, 12.418], [1.689, 9.894, 7.045], [1.978, 3.761, 7.311], [2.36, 4.954, 11.534], [6.194, 9.514, 9.827], [3.549, 8.567, 5.765], [7.71, 10.076, 7.701], [3.292, 10.201, 11.59], [0.878, 5.544, 11.217], [2.926, 2.761, 8.18], [8.186, 3.61, 5.015], [1.425, 3.113, 5.926], [7.382, 8.2, 11.839], [0.859, 8.512, 11.356], [8.314, 2.348, 14.24], [7.233, 8.368, 10.254], [7.465, 2.678, 11.708], [4.42, 3.162, 11.898], [8.53, 2.43, 15.852], [9.304, 6.249, 5.272], [7.235, 2.443, 5.69], [7.643, 9.903, 6.091], [7.726, 0.898, 5.399], [8.832, 3.302, 9.438], [9.799, 1.506, 16.234], [0.268, 4.088, 5.355], [0.856, 7.983, 5.457], [8.335, 4.927, 23.932], [6.394, 4.16, 13.948], [1.79, 3.174, 23.556], [3.685, 7.078, 15.364], [8.332, 1.427, 23.928], [0.319, 10.175, 22.171], [9.705, 8.424, 22.457], [0.008, 6.151, 15.331], [7.036, 4.72, 19.277], [0.317, 3.176, 22.169], [3.108, 2.707, 16.477], [9.44, 1.444, 20.367], [9.482, 4.926, 20.352], [3.042, 10.182, 21.973], [9.127, 8.4, 20.3], [1.791, 10.175, 23.558], [1.791, 6.673, 23.552], [7.042, 6.674, 23.56], [7.176, 1.991, 16.627], [3.054, 3.12, 19.847], [4.457, 8.427, 22.455], [2.956, 10.25, 19.903], [3.085, 8.427, 23.924], [8.404, 10.258, 19.739], [8.304, 6.592, 19.816], [9.632, 3.144, 18.414], [7.038, 3.174, 23.557], [6.37, 10.358, 14.544], [8.198, 3.165, 19.876], [5.527, 5.857, 14.81], [0.642, 1.426, 23.984], [1.643, 0.996, 16.738], [3.085, 4.924, 23.923], [9.705, 1.425, 22.457], [0.297, 1.466, 18.217], [5.894, 8.428, 23.985], [5.567, 3.174, 22.167], [6.977, 1.724, 19.4], [4.164, 1.461, 20.42], [4.356, 6.81, 18.204], [5.734, 1.218, 17.797], [3.044, 6.676, 21.969], [4.326, 8.537, 20.266], [5.57, 6.676, 22.17], [4.452, 1.424, 22.457], [0.644, 4.928, 23.982], [7.82, 6.408, 14.422], [8.293, 10.175, 21.973], [7.04, 10.175, 23.557], [9.703, 4.925, 22.457], [8.335, 8.425, 23.93], [0.387, 4.772, 18.644], [0.644, 8.422, 23.983], [5.32, 5.015, 18.106], [8.741, 5.918, 16.177], [5.698, 7.774, 14.036], [1.827, 3.275, 18.073], [5.472, 8.708, 16.6], [9.745, 10.323, 18.343], [8.292, 6.675, 21.974], [0.32, 6.674, 22.163], [5.893, 4.925, 23.981], [1.625, 4.764, 20.167], [4.212, 10.256, 18.312], [4.456, 4.925, 22.453], [5.891, 1.424, 23.983], [3.038, 3.17, 21.97], [3.084, 1.426, 23.932], [4.246, 4.829, 20.09], [8.289, 3.178, 21.973], [6.703, 7.423, 19.129], [5.571, 10.176, 22.164], [1.704, 1.317, 19.692], [1.98, 3.642, 15.179], [9.618, 9.28, 15.235], [2.109, 5.731, 15.364], [0.502, 10.495, 15.317], [1.638, 6.034, 17.748], [2.157, 9.169, 12.074], [7.45, 5.373, 11.406], [4.213, 4.584, 16.319], [4.258, 9.241, 14.84], [1.759, 8.67, 19.6], [9.349, 6.225, 18.117], [7.725, 8.717, 13.809], [6.372, 1.64, 13.48], [6.578, 5.728, 16.652], [2.654, 6.799, 19.663], [4.516, 1.353, 16.028], [2.039, 9.473, 15.058], [5.347, 8.549, 18.429], [9.903, 1.723, 11.384], [6.759, 9.945, 18.561], [4.527, 2.921, 18.239], [8.867, 4.016, 15.998], [8.23, 0.223, 12.82], [8.363, 4.491, 13.037]]}, "structure_after_r2SCAN": {"cell_angstrom": [10.5, 10.5, 29.0], "elements": "O O O Si O O Si Si O O O O O O Si O O Si Si O O O Si O O Si Si Si Si O O O Si Si O O O O O O O O O Si O Si O O O O O O Si Si Si O Si O Si O Si O O Si O Si Si O O O O O O O Hf O O O Hf O O O Hf O O O O Hf Hf Hf O Hf Hf Hf O Hf Hf O Hf O Hf Hf O O O Hf Hf O O O O O Hf O O O Hf O O O Hf Hf O Hf O Hf Hf O O O O O O O O O Hf O O O O O O O O O O Ce Ta O O O O Ce O O Ce Ce O Ce O O Ta O O O O O Ce", "tags": "0010101110110011100001100000111101010111100011001100110001111111000011002121222112111212221121211121112122122111121222122221211111122211222212121111111111111111111111111", "positions_angstrom": [[1.993, 1.491, 8.61], [4.124, 2.274, 7.213], [4.374, 10.072, 12.839], [9.264, 4.665, 5.688], [10.126, 9.455, 11.88], [5.684, 2.677, 5.181], [4.917, 10.265, 9.258], [4.097, 4.862, 11.984], [8.061, 0.886, 9.896], [8.797, 4.752, 7.243], [8.714, 8.861, 9.64], [0.948, 5.803, 9.536], [2.145, 7.383, 7.673], [10.11, 0.345, 8.365], [6.464, 5.626, 10.165], [0.67, 6.982, 11.898], [3.398, 3.326, 9.605], [0.971, 0.713, 7.602], [4.201, 2.12, 5.607], [4.209, 0.537, 5.245], [8.827, 8.846, 5.698], [4.353, 5.454, 13.469], [8.708, 10.298, 8.913], [0.707, 1.694, 6.32], [6.186, 9.282, 5.678], [2.077, 8.446, 6.44], [9.853, 7.606, 6.008], [4.667, 9.713, 6.066], [3.968, 2.252, 10.7], [6.729, 7.07, 9.513], [10.466, 4.534, 11.714], [6.627, 4.577, 8.932], [0.854, 7.152, 8.638], [8.659, 2.189, 10.596], [7.365, 2.613, 7.312], [4.996, 5.573, 10.84], [4.688, 10.034, 7.654], [3.714, 9.613, 10.125], [0.642, 0.638, 13.594], [0.88, 8.383, 9.723], [2.933, 1.23, 11.413], [10.065, 7.369, 7.634], [2.804, 2.816, 5.034], [7.881, 3.848, 8.23], [4.997, 1.326, 9.818], [9.971, 0.488, 12.449], [1.689, 9.894, 7.045], [1.978, 3.761, 7.311], [2.53, 5.123, 11.645], [6.213, 9.541, 9.826], [3.549, 8.567, 5.765], [7.71, 10.076, 7.701], [3.317, 10.142, 11.616], [1.053, 5.556, 11.16], [2.926, 2.761, 8.18], [8.186, 3.61, 5.015], [1.425, 3.113, 5.926], [7.454, 8.253, 11.808], [0.811, 8.493, 11.328], [8.976, 2.63, 14.0], [7.267, 8.406, 10.23], [7.651, 2.724, 11.744], [4.502, 3.239, 11.902], [9.132, 2.565, 15.6], [9.304, 6.249, 5.272], [7.235, 2.443, 5.69], [7.643, 9.903, 6.091], [7.726, 0.898, 5.399], [8.86, 3.287, 9.418], [10.296, 1.59, 16.084], [0.268, 4.088, 5.355], [0.856, 7.983, 5.457], [8.99, 4.934, 23.696], [6.682, 4.1, 13.979], [2.446, 3.181, 23.32], [4.247, 7.194, 15.574], [8.988, 1.435, 23.692], [0.974, 10.182, 21.935], [10.361, 8.432, 22.221], [0.442, 6.254, 15.079], [7.689, 5.173, 19.367], [0.972, 3.184, 21.933], [3.527, 2.794, 16.231], [9.771, 1.431, 20.008], [10.155, 4.971, 20.131], [3.697, 10.189, 21.737], [10.109, 8.366, 20.139], [2.447, 10.182, 23.322], [2.447, 6.681, 23.316], [7.697, 6.682, 23.324], [7.66, 1.953, 16.03], [3.571, 3.091, 19.623], [5.113, 8.434, 22.218], [3.654, 10.258, 19.631], [3.741, 8.434, 23.688], [9.157, 10.026, 19.445], [9.0, 6.676, 19.634], [10.215, 3.229, 18.259], [7.694, 3.181, 23.321], [6.548, 10.33, 14.44], [8.775, 3.349, 19.625], [5.942, 5.848, 14.844], [1.298, 1.433, 23.748], [2.177, 1.04, 16.487], [3.741, 4.931, 23.686], [10.36, 1.432, 22.221], [0.858, 1.523, 18.005], [6.55, 8.436, 23.748], [6.223, 3.181, 21.93], [7.183, 2.82, 18.556], [4.81, 1.462, 20.157], [5.431, 6.845, 18.266], [6.265, 1.41, 17.454], [3.699, 6.684, 21.732], [5.047, 8.671, 20.047], [6.225, 6.684, 21.934], [5.108, 1.431, 22.221], [1.3, 4.935, 23.746], [8.18, 6.402, 14.298], [8.948, 10.182, 21.737], [7.696, 10.182, 23.32], [10.359, 4.933, 22.221], [8.991, 8.432, 23.694], [1.007, 4.854, 18.427], [1.3, 8.43, 23.747], [6.042, 4.815, 18.046], [9.234, 6.022, 16.018], [6.008, 7.761, 13.996], [2.259, 3.286, 17.873], [6.546, 8.672, 16.482], [10.456, 10.249, 18.0], [8.947, 6.682, 21.738], [0.975, 6.682, 21.926], [6.549, 4.932, 23.745], [2.292, 4.849, 19.912], [4.853, 10.233, 17.91], [5.112, 4.932, 22.216], [6.547, 1.432, 23.747], [3.694, 3.178, 21.733], [3.74, 1.434, 23.696], [4.889, 4.742, 19.858], [8.945, 3.186, 21.736], [7.829, 8.179, 19.086], [6.227, 10.183, 21.928], [2.298, 1.294, 19.477], [2.435, 3.883, 15.048], [9.858, 9.219, 15.236], [2.526, 5.975, 15.175], [0.821, 10.342, 15.296], [2.295, 6.098, 17.524], [2.11, 9.154, 12.001], [7.579, 5.412, 11.304], [4.809, 4.659, 16.254], [4.628, 9.241, 14.884], [2.516, 8.644, 19.319], [9.979, 6.305, 17.912], [7.962, 8.749, 13.765], [6.723, 1.86, 13.74], [7.205, 5.652, 16.593], [3.455, 6.808, 19.377], [5.056, 1.606, 15.622], [2.267, 9.206, 15.073], [6.183, 8.722, 18.25], [10.039, 1.656, 11.328], [7.335, 10.506, 18.543], [4.792, 2.85, 17.959], [9.41, 4.106, 15.999], [8.459, 0.369, 13.017], [8.684, 4.597, 12.855]]}, "run_times": ["melt and quench of 2 cells with the learned potential PET-MAD, 64 runs (169 atoms): 2,068 to 5,326 s each on 4 vCPUs (AMD EPYC, Intel Xeon).", "r²SCAN relaxation, 127 runs (169 atoms): 461 to 5,617 s each on 16 vCPUs (AMD EPYC, Intel Xeon).", "HSE06 single point, 4 runs (169 atoms): 771 to 1,297 s each on 16 vCPUs (AMD EPYC, Intel Xeon)."]}